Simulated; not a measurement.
{"formula": "Ba4Te2I3", "space_group": "P-3m1", "property": "relaxed structure and formation energy", "method": {"name": "r²SCAN+rVV10", "program": "our DFT code", "known_error": "On layered crystals in our tests, it missed measured formation enthalpies by 0.08 eV per atom and volumes by 1.9% on average. Its competing phases and elements may have used any of our builds. Put on one zero, their energies agreed within 0.13 meV per atom in nine of ten, but about one magnetic run in fifty ended in another state."}, "notes": ["The values with spin–orbit coupling rest on a further run, with no atom moved. All the others leave it out. In our tests on six compounds, our DFT code and VASP differed by 0.01 eV per atom on average in the coupling's effect on the formation energy.", "The hull is built from a list of measured and predicted phases of these elements, in the same method. Most of those were relaxed by a learned potential and then loosely by DFT, which in a few left the potential's cell as it was.", "The states at the Fermi level are averaged over about 0.1 eV.", "A label such as Ba1 counts that element's sites, in the structure's order.", "The formation energy is relative to bcc Ba, trigonal Te and solid I₂.", "Our list of phases has no other structure of this formula, so none was compared."], "structure": {"cell": {"a": 4.98, "c": 18.919}, "sites": [["Ba", "2c", 0, 0, 0.3161], ["Ba", "2d", "1/3", "2/3", 0.1093], ["Te", "2d", "1/3", "2/3", 0.791], ["I", "1a", 0, 0, 0], ["I", "2d", "1/3", "2/3", 0.4143]], "relaxed_in": "r²SCAN+rVV10", "before_relaxation": {"source": "a calculated one from the Alexandria database", "space_group": "P-3m1", "cell": {"a": 5.044, "c": 19.762}, "sites": [["Ba", "2c", 0, 0, 0.3056], ["Ba", "2d", "1/3", "2/3", 0.1067], ["Te", "2d", "1/3", "2/3", 0.7976], ["I", "1a", 0, 0, 0], ["I", "2d", "1/3", "2/3", 0.4001]]}}, "values": {"formation_energy_eV_per_atom": -1.96, "energy_above_hull_meV_per_atom": 50, "cohesive_energy_eV_per_atom": 3.99, "band_gap_eV": 0.0, "states_at_fermi_level_per_eV_per_atom": 0.21, "unenhanced_sommerfeld_coefficient_mJ_per_K2_per_mol_of_atoms": 0.49, "density_g_per_cm3": 4.84, "volume_Å3_per_atom": 45.16, "magnetic_order": "none", "formation_energy_with_spin_orbit_eV_per_atom": -1.948, "band_gap_with_spin_orbit_eV": 0.0, "states_at_fermi_level_with_spin_orbit_per_eV_per_atom": 0.21, "dimensions_of_bonding": 2, "is_polar": false, "nearest_neighbours_Å": {"Ba–I": 3.42, "Ba–Te": 3.44}, "neighbours": {"Ba1": "3 I at 3.42 Å and 3 Te at 3.52 Å [BaI₃Te₃ octahedron]", "Ba2": "3 Te at 3.44 Å and 3 I at 3.54 Å [BaTe₃I₃ octahedron]", "Te": "6 Ba (3 at 3.44 and 3 at 3.52 Å)", "I1": "6 Ba at 3.54 Å", "I2": "3 Ba at 3.42 Å"}, "lowest_mixture_of_other_formulas": [{"formula": "Ba3Te2I", "space_group": "Immm", "share_of_atoms": 0.667, "formation_energy_eV_per_atom": -1.966, "structure_is_from": "Alexandria"}, {"formula": "BaI2", "space_group": "Pnma", "share_of_atoms": 0.333, "formation_energy_eV_per_atom": -2.096, "structure_is_from": "the Materials Project"}], "energy_above_that_mixture_meV_per_atom": 50}, "notes_on_the_results": {"notes": ["DFT reaches this structure both by itself and after a learned potential has taken the relaxation's first steps. No distortion of lower symmetry was looked for, except any that an order of spins or orbitals brings, so the crystal may be unstable against one.", "Through its 3 Te and 3 I, Ba1 shares edges with 9 Ba, and corners with 3 Ba (Ba–Te–Ba 178°). Through its 3 Te and 3 I, Ba2 shares edges with 12 Ba, and corners with 6 Ba (Ba–Te/I–Ba 178 to 180°).", "The strongest bonds, judged by their lengths, form layers, and the shortest contact between those is I–I at 4.33 Å.", "No moments survive from a start with parallel spins."]}, "run_times": {"relaxation_and_ground_state": ["The learned potential PET-MAD, first guess at the structure, which DFT may not use (9 atoms): 17 s on 4 vCPUs (Intel Xeon).", "Our DFT code, r²SCAN+rVV10 single point, 4 runs (9 atoms): from 19 s (98 k-points, light settings) to 34 s (36 k-points, spin-polarised) on 4 vCPUs (Intel Xeon), summing to 1.8 min.", "Our DFT code, r²SCAN+rVV10 relaxation, 2 runs (9 atoms): 8 s (300 k-points, 2 steps) and 9 s (144 k-points, 6 steps) on 16 vCPUs (Intel Xeon).", "Our DFT code, r²SCAN+rVV10 relaxation (9 atoms, 36 k-points, 6 steps): 14 s on 4 vCPUs (Intel Xeon).", "Our DFT code, r²SCAN+rVV10 single point with band energies (9 atoms, 144 k-points, bands at 95 k-points): 13 s on 16 vCPUs (Intel Xeon).", "Our DFT code, r²SCAN+rVV10 single point with density of states (9 atoms, 72 k-points, 576-point k-mesh for the density of states): 11 s on 16 vCPUs (Intel Xeon).", "Our DFT code, r²SCAN+rVV10+SOC single point with density of states (9 atoms, 72 k-points, 576-point k-mesh for the density of states): 40 s on 16 vCPUs (Intel Xeon).", "Together these used 31 vCPU-minutes."]}}